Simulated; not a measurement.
{"formula": "Sr3Co2O5Cl2", "space_group": "Imm2", "property": "refractive index and optical absorption", "method": {"name": "r²SCAN+U by independent particles, moved to HSE06's gap, without excitons, local fields, phonons or spin–orbit coupling", "program": "dft", "known_error": "We have no test on magnets, and in our tests on 54 other crystals with direct gaps over 1.2 eV, it missed the refractive index measured below the gap by 3% on average."}, "notes": ["In a magnet one shift for all transitions is crude, and those within an ion's own shell, which colour many such crystals, are missing.", "The onsets share the error of HSE06's gap. In our tests on 44 magnetic insulators of 3d metals, HSE06 missed the measured gap, mostly an edge of absorption, by 0.7 eV on average, and was usually too wide.", "The remaining notes are on the crystal's structure and ground state.", "In our tests on oxides, the gap in r²SCAN with a U missed measured ones by 0.5 eV on average, and was about as often too wide as too narrow.", "r²SCAN+U can choose the wrong magnetic order, or give one to a crystal that really has none.", "With a U, an order of the d orbitals can distort a crystal far more than it really does."], "values": {"refractive_index_at_long_wavelengths": 2.11, "electronic_permittivity": 4.45, "refractive_index_at_589_nm": 2.26, "refractive_index_at_589_nm_by_polarisation": {"along a": 2.26, "along b": 2.1, "along c": 2.4}, "birefringence_at_long_wavelengths": 0.193, "birefringence_at_589_nm": 0.303, "abbe_number": 7.0, "onset_of_direct_absorption_at_1_per_μm_eV": 2.85, "onset_above_band_gap_eV": 0.21, "onset_of_direct_absorption_at_10_per_μm_eV": 2.86, "direct_absorption_at_589_nm_per_μm": 0, "efficiency_of_an_ideal_solar_cell_0.5_μm_thick_by_direct_absorption_percent": 5.8}, "structure": {"cell": {"a": 4.075, "b": 23.987, "c": 3.76}, "sites": [["Sr", "2a", 0, 0, 0], ["Sr", "4d", 0, 0.1552, 0.0044], ["Co", "4d", 0, 0.4218, 0.0071], ["O", "2b", 0, 0.5, 0.973], ["O", "4d", 0, 0.0847, 0.5039], ["O", "4d", 0, 0.4076, 0.4985], ["Cl", "4d", 0, 0.2961, 0.0031]], "relaxed_in": "r²SCAN+U (U = 2.3 eV on Co)", "starting_structure": "a measured one from the Crystallography Open Database"}, "ground_state": {"method": "r²SCAN+U", "program": "dft", "energy_above_hull_meV_per_atom": 16, "magnetic_order": "antiferromagnetic"}, "notes_on_the_results": {"notes": ["Every transition is moved up by 1.27 eV, which makes the least direct gap 2.85 eV, as in HSE06. The band gap in HSE06 is 2.65 eV, and without phonons nothing is absorbed between the two.", "The transition across r²SCAN+U's least direct gap is forbidden or nearly so: its Kane energy 2|p|²/m is under 0.01 eV. No transition at that point up to 3.0 eV higher has a mean Kane energy of 1 eV. But absorption is strong just above that gap, so the transition across the least direct gap doesn't describe the edge.", "Some polarisation reaches 1 per μm at 2.85 eV, and at 3.14 eV all of them do, a spread of 0.28 eV. By axis, it is first reached at 2.85 eV along a, 3.14 eV along b and 2.85 eV along c.", "Up to 10 eV, the mean ε₂, smoothed, has peaks of 2.2 at 3.0 eV, 3.9 at 3.7 eV and 3.7 at 4.8 eV.", "Sunlight (AM1.5G) offers 4.5 mA/cm² above the band gap of 2.65 eV, of which a film 500 nm thick on a mirror, with no reflection at its front, absorbs 2.7 by direct transitions. With only the radiative loss of a perfect absorber with that gap, a film's efficiency would be 5.8%.", "The remaining notes are on the crystal's structure and ground state.", "The crystal's relaxation began in space group I4/mmm with 12 atoms in the primitive cell, and didn't keep that symmetry."]}, "run_times": {"this_property": ["HSE06 single point with band energies (24 atoms, 24 k-points, bands at 7 k-points, spin-polarised): 3.0 min on 16 vCPUs (AMD EPYC).", "r²SCAN+U single point with independent-particle optics, 2 runs (24 atoms, 120 k-points, spin-polarised): 3.1 min (1 k-point for the optics, 86 empty bands) and 60 min (127 empty bands) on 16 vCPUs (AMD EPYC).", "Together these used 18 vCPU-hours."]}}